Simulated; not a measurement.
{"material": "amorphous Al₂O₃", "defect": "Y in place of Al", "method": "These results are calculated by density functional theory, in the hybrid HSE06 unless a key names another functional. The film is modelled by 6 periodic cells, with no surface, which were chosen from 8 for a low energy and a wide gap. First the learned potential PET-MAD-S 1.6 quenched them from the melt at about 60 K/ps, with springs to keep hot anions from pairing. r²SCAN then aged each by keeping whichever of over 100 local disturbances lowered it, and r²SCAN+rVV10 relaxed it to zero stress. Plain r²SCAN then relaxed its atoms once more. Each site is a random Al atom of a cell. The film only relaxes about the defect, and isn't melted or annealed with it, so an impurity that was there during growth may be bonded otherwise. Our plane-wave PAW DFT code relaxed each charge at fixed volume and spin, first in r²SCAN (500 eV) from distorted starts and from the neighbouring charges' structures, and then in HSE06 (450 eV) from the best of those, at the k-point (¼, ¼, ¼), with Γ too for the band edges. Spin–orbit coupling and zero-point motion are left out. Charged cells have Kumagai and Oba's correction, and vertical levels that of Gake et al., both in our own code, with the film's dielectric constants from perturbation theory in r²SCAN, at Γ in one to three of its cells.", "known_error": "In our tests, mostly on vacancies, H and main-group guests in oxides and nitrides, a site's thermodynamic level in HSE06 moved by 0.05 eV in VASP at the same structures (root mean square), by 0.2 in a cell four times as large, and by 0.2 with 60% more starts, which moved a mean of six sites by 0.1. Most hardly moved, and a few by 1 eV or more. Those starts moved HSE06's vertical levels by 0.4 eV, and formation energies in both HSE06 and r²SCAN by 0.2, apart from two sites in Si₃N₄. Where we compared them, HSE06's gaps of such cells lay from about 1.5 eV under measured ones (SiO₂ and AlN) to about 1 over (Nb₂O₅), so whether a level near an edge is in a real film's gap isn't settled.", "check_against_measurements": "In HSE06, eleven vertical levels in amorphous oxides were 0.9 eV from measured absorption, photoemission and detrapping energies (root mean square), which misses our bar of 0.6, though an absorption also has the attraction that these leave out. The error in a change was 1.2 eV, against 2.1 for predicting none. HSE06's thermodynamic levels in two silicate glasses failed against redox potentials in melts: under 80% of pairs were in order, and changes were worse than predicting none. A melt compensates each charge and these cells don't, and the errors follow the defect's charge, by about 1 eV for each unit.", "definitions": "A level is the Fermi level at which two relaxed charges are equal in energy, whatever barrier lies between them. A vertical level keeps the atoms of its first charge, and has no attraction between electron and hole. Each method's edges are its own highest filled and lowest empty levels of the same cell with nothing added. They can be tail states, and they and the film's own traps can lie on the miscoordinated atoms that a fast quench leaves. U is the level at which a charge gains an electron less that at which it loses one. It is given only at sites where every carrier is on or beside the defect, and the spin on the Y changes in both steps with no bond between anions made or broken, so its mean needn't be the difference of the mean levels. A carrier counts as spread if under about half of it lies in a sphere of 15 atoms' volume. So small a cell can't hold a shallow, hydrogen-like state. A state with no unpaired electron is spin-restricted. Each method has its own state of each charge, which is the lowest that it found, except that one with a spread carrier has to be 0.7 eV lower to count, and one with a carrier trapped elsewhere 0.5 eV. Charges that weren't tried can be lower, as the film itself can trap further carriers. A bond is any contact within 0.45 Å of the covalent radii's sum that no third atom bridges at over 80°. Formation energies have the Fermi level at the method's own valence edge, and exchange atoms with hcp Y and fcc Al. They leave out what the glass itself gained, where undoing the defect shows a gain. If the Y held all the change, its formal valence would be the charge plus 3. An atom's spin or share is that in its Voronoi cell.", "charges_tried": ["+1", "0", "−1"], "site": "1 of 6", "place_angstrom": [8.69, 9.91, 3.99], "bonds_of_the_Al_that_was_there_in_r2scan": "O at 1.74, O at 1.76, O at 1.78, O at 1.83 Å", "the_host_cells_atoms_by_number_of_bonds_in_r2scan": {"Al": {"4": 16, "5": 25, "6": 3}, "O": {"3": 57, "4": 9}}, "structure_before_relaxing_made_from_the_r2scan_host": {"lattice_angstrom": [[10.449, 0.259, -0.019], [0.262, 10.756, 0.165], [-0.018, 0.166, 10.526]], "positions_angstrom": {"Al1": [6.58, 10.98, 6.12], "Al2": [1.52, 3.31, 2.31], "Al3": [10.37, 10.93, 10.51], "Al4": [8.77, 9.14, 6.63], "Al5": [0.96, 8.06, 4.69], "Al6": [7.98, 6.15, 5.68], "Al7": [7.41, 5.79, 0.95], "Al8": [1.61, 1.05, 4.25], "Al9": [6.87, 8.11, 9.58], "Al10": [3.22, 6.97, 6.41], "Al11": [0.59, 3.12, 9.96], "Al12": [7.49, 10.69, 8.89], "Al13": [1.97, 8.17, 0.34], "Al14": [7.81, 3.78, 6.49], "Al15": [9.69, 1.61, 2.25], "Al16": [3.84, 7.44, 8.91], "Al17": [6.01, 8.2, 6.85], "Al18": [8.77, 5.45, 8.91], "Al19": [4.64, 2.1, 4.0], "Al20": [2.36, 0.94, 8.54], "Al21": [9.95, 7.95, 9.27], "Al22": [9.3, 7.01, 3.03], "Al23": [0.28, 5.63, 0.72], "Al24": [6.92, 1.86, 1.5], "Al25": [3.53, 3.02, 10.41], "Al26": [8.29, 2.46, 8.82], "Al27": [2.07, 0.73, 1.0], "Al28": [0.48, 2.52, 6.94], "Al29": [1.43, 8.69, 7.69], "Al30": [2.34, 6.33, 3.1], "Al31": [4.79, 7.46, 1.51], "Al32": [3.37, 9.71, 3.6], "Al33": [5.03, 2.28, 7.23], "Al34": [3.55, 10.23, 6.75], "Al35": [7.92, 4.07, 3.42], "Al36": [2.69, 4.0, 5.0], "Al37": [4.94, 5.2, 5.42], "Al38": [5.03, 4.35, 2.28], "Al39": [3.0, 4.25, 7.91], "Al40": [9.11, 1.53, 5.36], "Al41": [6.05, 3.78, 9.64], "Al42": [5.94, 10.16, 3.1], "Al43": [8.3, 9.64, 1.15], "O44": [1.94, 4.58, 3.37], "O45": [7.37, 9.26, 7.85], "O46": [2.87, 2.28, 4.47], "O47": [5.61, 1.81, 5.51], "O48": [8.24, 3.07, 4.85], "O49": [7.26, 5.09, 9.97], "O50": [0.45, 1.38, 5.6], "O51": [5.01, 6.96, 5.99], "O52": [10.07, 8.86, 7.75], "O53": [2.48, 8.13, 3.67], "O54": [6.75, 4.95, 2.36], "O55": [8.8, 0.74, 9.12], "O56": [8.7, 5.3, 7.07], "O57": [3.09, 5.77, 5.11], "O58": [8.58, 5.74, 4.06], "O59": [0.42, 1.44, 0.49], "O60": [3.13, 1.2, 10.1], "O61": [4.38, 0.35, 3.52], "O62": [6.9, 3.4, 7.97], "O63": [2.2, 10.81, 2.81], "O64": [1.96, 10.34, 7.85], "O65": [0.55, 2.14, 3.14], "O66": [9.4, 3.76, 9.33], "O67": [7.03, 10.84, 1.94], "O68": [7.63, 7.79, 6.01], "O69": [8.44, 10.92, 6.26], "O70": [6.68, 4.94, 5.61], "O71": [0.93, 1.95, 8.52], "O72": [2.21, 3.86, 9.5], "O73": [0.57, 3.97, 1.0], "O74": [9.1, 6.2, 1.45], "O75": [1.55, 7.63, 6.25], "O76": [3.39, 8.48, 7.52], "O77": [3.28, 6.01, 8.01], "O78": [5.64, 2.51, 2.51], "O79": [9.16, 0.23, 1.28], "O80": [1.66, 3.81, 6.61], "O81": [7.11, 9.7, 10.31], "O82": [8.29, 7.22, 9.16], "O83": [4.59, 4.06, 4.02], "O84": [6.38, 7.2, 0.72], "O85": [4.09, 6.06, 2.31], "O86": [1.51, 6.75, 1.33], "O87": [4.86, 3.98, 0.5], "O88": [5.26, 9.76, 6.36], "O89": [4.51, 3.19, 8.81], "O90": [9.11, 2.58, 7.05], "O91": [0.46, 6.75, 3.66], "O92": [5.56, 7.6, 8.55], "O93": [9.7, 9.16, 10.57], "O94": [8.35, 2.8, 2.16], "O95": [4.81, 8.87, 2.59], "O96": [3.57, 1.15, 7.28], "O97": [8.56, 8.64, 2.68], "O98": [4.19, 3.9, 6.51], "O99": [6.98, 2.36, 10.28], "O100": [3.71, 7.99, 10.61], "O101": [1.62, 10.07, 10.91], "O102": [6.21, 0.95, 7.76], "O103": [2.65, 10.26, 5.2], "O104": [9.19, 0.72, 3.74], "O105": [2.79, 2.45, 1.48], "O106": [7.01, 10.05, 4.48], "O107": [9.82, 9.03, 5.05], "O108": [10.35, 6.18, 9.54], "O109": [1.44, 7.9, 9.27], "Y110": [8.69, 9.91, 3.99]}}, "gap_in_hse06_ev": 5.67, "gap_in_r2scan_ev": 4.57, "levels": [{"charges": "+1/0", "above_valence_edge_in_hse06_ev": 0.27, "below_conduction_edge_in_hse06_ev": 5.4, "above_valence_edge_in_r2scan_ev": -0.11, "notes_on_hse06": ["Here the spin changes on the atoms beside the Y, and hardly on the Y itself."]}, {"charges": "0/−1", "above_valence_edge_in_hse06_ev": 5.85, "below_conduction_edge_in_hse06_ev": -0.18, "above_valence_edge_in_r2scan_ev": 4.96, "notes_on_hse06": ["Here it lies above the conduction edge, so charge −1 is at best metastable.", "Here a carrier lies mainly on the film's atoms beyond the defect's first neighbours at charge −1, in a trap that the film has anyway or that the defect made."]}], "vertical_levels": [{"from_charge": "+1", "to_charge": "0", "above_valence_edge_in_hse06_ev": 2.3, "below_conduction_edge_in_hse06_ev": 3.37}], "states_in_hse06": [{"charge": "+1", "unpaired_electrons": 1, "carriers": "on or beside the defect", "lowest_of_the_charges_tried_at_fermi_levels": "below 0.27 eV", "formation_energy_in_r2scan_ev": 0.49, "correction_included_in_hse06_ev": 0.38, "bonds_of_the_added_Y": "O at 2.08, O at 2.12, O at 2.15, O at 2.18, O at 2.37, O at 2.38, O at 2.51 Å", "atoms_with_most_spin": [{"atom": "O104", "spin": 0.56, "from_the_added_atom_angstrom": 2.2, "bonds": "Al at 1.89, Al at 1.91, Y at 2.15, Al at 2.23 Å"}, {"atom": "O65", "spin": 0.34, "from_the_added_atom_angstrom": 4.1, "bonds": "Al at 1.76, Al at 1.79, Al at 2.04 Å"}], "other_minima": [{"uncorrected_energy_over_this_in_hse06_ev": -0.28, "unpaired_electrons": 1, "carriers": "some trapped elsewhere in the film"}], "unpaired_electrons_tried_in_either_method": [1], "starts": {"HSE06": 3, "r²SCAN": 10}, "largest_force_ev_per_angstrom": 0.023, "relaxed_positions_of_atoms_that_moved_over_0.15_angstrom": {"Al4": [8.84, 9.14, 6.49], "Al15": [9.79, 1.73, 2.05], "Al28": [0.52, 2.65, 7.05], "Al40": [9.26, 1.68, 5.48], "Al43": [8.27, 9.53, 1.04], "O45": [7.42, 9.46, 7.56], "O50": [0.57, 1.53, 5.74], "O61": [4.25, 0.38, 3.4], "O65": [0.46, 2.33, 3.17], "O69": [8.53, 10.99, 5.95], "O79": [9.18, 0.12, 1.42], "O97": [8.45, 8.41, 2.45], "O104": [9.85, 1.01, 3.79], "O106": [6.77, 10.05, 4.49], "Y110": [8.7, 10.16, 3.73]}}, {"charge": "0", "unpaired_electrons": 0, "lowest_of_the_charges_tried_at_fermi_levels": "above 0.27 eV", "formation_energy_in_r2scan_ev": 0.38, "bonds_of_the_added_Y": "O at 2.04, O at 2.09, O at 2.12, O at 2.19, O at 2.44, O at 2.49, O at 2.54 Å", "unpaired_electrons_tried_in_either_method": [0], "starts": {"HSE06": 2, "r²SCAN": 8}, "largest_force_ev_per_angstrom": 0.047, "relaxed_positions_of_atoms_that_moved_over_0.15_angstrom": {"Al5": [0.96, 7.91, 4.71], "Al42": [5.77, 10.21, 3.02], "O50": [0.51, 1.48, 5.71], "O61": [4.2, 0.43, 3.34], "O63": [2.04, 10.83, 2.82], "O65": [0.6, 2.32, 3.14], "O69": [8.43, 10.9, 6.08], "O74": [9.13, 6.03, 1.42], "O79": [9.19, 0.1, 1.44], "O95": [4.69, 8.91, 2.51], "O97": [8.43, 8.34, 2.42], "O104": [9.57, 0.91, 3.84], "O106": [6.66, 10.09, 4.5], "O107": [9.87, 8.88, 5.1], "Y110": [8.63, 10.02, 3.81]}}, {"charge": "−1", "unpaired_electrons": 1, "carriers": "some trapped elsewhere in the film", "formation_energy_in_r2scan_ev": 5.34, "correction_included_in_hse06_ev": 0.01, "bonds_of_the_added_Y": "O at 2.03, O at 2.09, O at 2.13, O at 2.18, O at 2.45, O at 2.55, O at 2.57 Å", "atoms_with_most_spin": [{"atom": "Al13", "spin": 0.39, "from_the_added_atom_angstrom": 5.4, "bonds": "O at 1.78, O at 1.85, O at 1.88, O at 1.92 Å"}], "unpaired_electrons_tried_in_either_method": [1], "starts": {"HSE06": 2, "r²SCAN": 9}, "largest_force_ev_per_angstrom": 0.039, "relaxed_positions_of_atoms_that_moved_over_0.15_angstrom": {"Al5": [0.95, 7.88, 4.76], "Al13": [2.05, 8.32, 0.41], "Al20": [2.24, 0.7, 8.73], "Al30": [2.3, 6.39, 2.93], "Al32": [3.2, 9.68, 3.46], "Al33": [4.89, 2.19, 7.23], "Al42": [5.76, 10.22, 3.02], "O47": [5.43, 1.73, 5.49], "O53": [2.47, 8.04, 3.79], "O57": [3.13, 5.68, 5.25], "O61": [4.16, 0.45, 3.21], "O63": [1.95, 10.82, 2.78], "O64": [1.88, 10.29, 7.72], "O65": [0.6, 2.32, 3.16], "O69": [8.41, 10.91, 6.1], "O74": [9.13, 6.04, 1.4], "O75": [1.53, 7.49, 6.33], "O96": [3.47, 1.07, 7.42], "O97": [8.42, 8.36, 2.41], "O101": [1.63, 10.31, 10.5], "O104": [9.43, 0.97, 3.81], "O106": [6.64, 10.14, 4.49], "O107": [9.9, 8.92, 5.14], "Y110": [8.63, 10.01, 3.83]}}]}